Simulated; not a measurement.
{"material": "amorphous Hf₁O₁.₂₂N₀.₅₂ on Si₃Ge", "family": "amorphous insulators on silicon, germanium and other cubic channels", "design": {"channel": "Si3Ge", "host": "Hf", "guest": "Hf", "share": 0.5, "nitrogen": 0.3}, "what": "one periodic stack of amorphous Hf₁O₁.₂₂N₀.₅₂ and Si₃Ge(001), with two interfaces", "formula": "Hf42Ge24N26O61Si64", "method": "A stack is periodic, with two abrupt interfaces on Si₃Ge(001), and has no native oxide, interlayer, hydrogen or fixed charge. The insulator has just enough extra anions to take the electrons of the faces' cut bonds. The channel is an unstrained, ordered cell of eight atoms, and not a random alloy. The insulator was melted and quenched between the faces by the learned potential PET-MAD, with every mass set to 25 u, under restraints that keep the channel whole, its back bonds free of anions, the anions apart and the film unpolarised. Then r²SCAN relaxed it for up to about eight steps at one k-point, with the channel's inner planes held, and lined up the two sides by the potentials at their atoms. The insulator's edges are medians over 6 cells of the glass alone, which PET-MAD quenched and r²SCAN relaxed. They are from PBE0 with 1/ε∞ of exact exchange, in one snapshot of PET-MAD's zero-point and 300 K vibrations. The channel's edges are HSE06's at r²SCAN's lattice, with the valence edge raised as spin–orbit coupling raises r²SCAN's. The code is our DFT code, but for the channel's lattice and spin–orbit shift and the glass's ε∞, which are VASP's.", "check_against_measurements": {"summary": "This method failed its check, against internal photoemission from one group on 12 channels and photoemission from seven groups on silicon. Between channels, a change in the insulator's conduction edge over the channel's valence edge was 0.68 eV off (root mean square), where 0.5 was allowed and predicting no change gives 0.70. A change of insulator was 0.69 eV off for electrons, against 0.64, and 0.87 for holes, against 0.92. Without silica, both were about twice as far off as predicting no change. Against internal photoemission, the conduction edges of insulators other than silica lay 0.5 eV too low on silicon, on average, and 0.5 eV too high on germanium. Barriers for holes were 0.7 eV too high on average, and Al₂O₃'s and HfO₂'s on silicon 0.9 to 2.3 eV too high. Nine of the alloy channels weren't compared, SiGe among them. The channel's gap, which the barrier for electrons subtracts, is unchecked, as are the density, the permittivity and the bonds.", "properties": {}}, "caveats": ["The potential feels no long-range field, and it sets where the ions near the interface end up, and so the interface's dipole. Melting eight pairs again in r²SCAN moved their mean barriers by up to 0.7 eV, and the standard errors leave that out.", "A stack has a gap if r²SCAN gives it over 0.3 eV at its one k-point. The others are averaged in, and the mean is unsound if they are the majority.", "By our own rule, a cell is partly crystallised if its cations' strongest Bragg peak is over half a perfect crystal's. Glassy ones have 0.15 to 0.4 of it, and some lie between.", "The hybrid's gaps of these glasses can miss those of real films by about 2 eV either way. Silica's is 9.9 eV against a measured 8.9 (Afanas'ev and Stesmans, 2000)."], "against_photoemission": "This very pair wasn't compared. In the check's HfO₂ on Si, the insulator's conduction edge over the channel's valence edge is 0.65 eV below the median of 3 series of measurements (whose values span 0.1 eV), and the barrier for holes is 1.12 eV above the median of 6 series of measurements (whose values span 0.6 eV). Nitrogen moves the valence edge, and this design may miss by another amount.", "this_stack": {"electron_barrier_ev": 1.108, "hole_barrier_ev": 2.286, "r2scan_gap_at_one_k_point_ev": 0.539}, "mean_of_all_stacks": {"electron_barrier_ev": 1.477, "hole_barrier_ev": 1.916, "percent_with_a_gap": 70.0}, "partly_crystallised": false, "strongest_bragg_peak_of_the_cations": 0.27, "mean_atom_of_the_channel_faces": {"bonds_to_insulator_anions": 2.0, "bonds_to_insulator_cations": 0.062, "bonds_along_the_face": 0.0, "share_with_under_four_bonds": 0.0}, "largest_force_left_ev_angstrom": 0.101, "quench_ps": 13.8, "structure_from_learned_potential": {"lattice_angstrom": [[10.99, 0.0, 0.0], [0.0, 10.99, 0.0], [0.0, 0.0, 29.445]], "sites_fractional": [["Si", 0.0404, 0.0301, 0.4678], ["Si", 0.239, 0.2288, 0.4677], ["Si", 0.9846, 0.4473, 0.4765], ["Si", 0.2599, 0.7714, 0.4658], ["Si", 0.4602, 0.9817, 0.4686], ["Si", 0.7839, 0.2445, 0.4676], ["Si", 0.54, 0.5043, 0.4715], ["Si", 0.7368, 0.7246, 0.4742], ["Ge", 0.1203, 0.3633, 0.4215], ["Si", 0.3751, 0.1253, 0.4176], ["Ge", 0.1241, 0.8755, 0.4181], ["Si", 0.3833, 0.6212, 0.4271], ["Ge", 0.6359, 0.361, 0.4224], ["Si", 0.8954, 0.1243, 0.4188], ["Ge", 0.6234, 0.8701, 0.428], ["Si", 0.883, 0.615, 0.4287], ["Si", 0.002, 0.2501, 0.3705], ["Ge", 0.2497, 0.0018, 0.3711], ["Si", 0.9954, 0.7436, 0.3758], ["Ge", 0.2522, 0.5009, 0.3772], ["Si", 0.5021, 0.2499, 0.3735], ["Ge", 0.7513, 0.9982, 0.3769], ["Si", 0.4991, 0.7479, 0.3763], ["Ge", 0.7557, 0.5002, 0.3757], ["Si", 0.1236, 0.1264, 0.3266], ["Si", 0.3764, 0.3736, 0.3266], ["Si", 0.1236, 0.6264, 0.3266], ["Si", 0.3764, 0.8736, 0.3266], ["Si", 0.6236, 0.1264, 0.3266], ["Si", 0.8764, 0.3736, 0.3266], ["Si", 0.6236, 0.6264, 0.3266], ["Si", 0.8764, 0.8736, 0.3266], ["Si", 0.9986, 0.0014, 0.281], ["Si", 0.2514, 0.2486, 0.281], ["Si", 0.9986, 0.5014, 0.281], ["Si", 0.2514, 0.7486, 0.281], ["Si", 0.4986, 0.0014, 0.281], ["Si", 0.7514, 0.2486, 0.281], ["Si", 0.4986, 0.5014, 0.281], ["Si", 0.7514, 0.7486, 0.281], ["Ge", 0.1236, 0.3736, 0.2343], ["Si", 0.3764, 0.1264, 0.2343], ["Ge", 0.1236, 0.8736, 0.2343], ["Si", 0.3764, 0.6264, 0.2343], ["Ge", 0.6236, 0.3736, 0.2343], ["Si", 0.8764, 0.1264, 0.2343], ["Ge", 0.6236, 0.8736, 0.2343], ["Si", 0.8764, 0.6264, 0.2343], ["Si", 0.9986, 0.2486, 0.1866], ["Ge", 0.2514, 0.0014, 0.1866], ["Si", 0.9986, 0.7486, 0.1866], ["Ge", 0.2514, 0.5014, 0.1866], ["Si", 0.4986, 0.2486, 0.1866], ["Ge", 0.7514, 0.0014, 0.1866], ["Si", 0.4986, 0.7486, 0.1866], ["Ge", 0.7514, 0.5014, 0.1866], ["Si", 0.1236, 0.1264, 0.14], ["Si", 0.3764, 0.3736, 0.14], ["Si", 0.1236, 0.6264, 0.14], ["Si", 0.3764, 0.8736, 0.14], ["Si", 0.6236, 0.1264, 0.14], ["Si", 0.8764, 0.3736, 0.14], ["Si", 0.6236, 0.6264, 0.14], ["Si", 0.8764, 0.8736, 0.14], ["Si", 0.9902, 0.0093, 0.0942], ["Si", 0.2503, 0.2536, 0.095], ["Si", 0.9909, 0.5055, 0.094], ["Si", 0.251, 0.7523, 0.0932], ["Si", 0.4977, 0.9983, 0.0942], ["Si", 0.7506, 0.2548, 0.0921], ["Si", 0.4937, 0.505, 0.0921], ["Si", 0.7502, 0.7515, 0.0936], ["Ge", 0.1232, 0.3824, 0.0503], ["Si", 0.3714, 0.1248, 0.0502], ["Ge", 0.1055, 0.8694, 0.0511], ["Si", 0.3815, 0.6393, 0.0436], ["Ge", 0.6426, 0.403, 0.0457], ["Si", 0.8839, 0.1454, 0.0435], ["Ge", 0.6248, 0.8753, 0.0462], ["Si", 0.8617, 0.6222, 0.0448], ["Si", 0.0244, 0.2633, 0.9953], ["Ge", 0.2057, 0.0278, 0.0092], ["Si", 0.0045, 0.7328, 0.0002], ["Ge", 0.2236, 0.5314, 0.0017], ["Si", 0.4858, 0.1956, 0.9895], ["Ge", 0.7311, 0.0331, 0.0019], ["Si", 0.5246, 0.7409, 0.9939], ["Ge", 0.73, 0.5282, 0.9841], ["Hf", 0.7993, 0.3287, 0.5633], ["O", 0.0521, 0.7019, 0.7772], ["Hf", 0.8481, 0.8383, 0.9019], ["O", 0.2723, 0.1232, 0.6932], ["Hf", 0.2889, 0.7365, 0.5652], ["N", 0.0851, 0.5899, 0.6939], ["N", 0.9944, 0.0829, 0.7918], ["O", 0.2925, 0.7408, 0.7839], ["O", 0.5687, 0.3886, 0.7763], ["N", 0.2902, 0.3601, 0.8673], ["O", 0.5026, 0.243, 0.7012], ["O", 0.9574, 0.9709, 0.51], ["Hf", 0.323, 0.5997, 0.8295], ["O", 0.5291, 0.0126, 0.8757], ["O", 0.9091, 0.3795, 0.6145], ["Hf", 0.974, 0.6239, 0.8352], ["Hf", 0.1569, 0.4307, 0.735], ["Hf", 0.81, 0.45, 0.8994], ["O", 0.8585, 0.1535, 0.5872], ["Hf", 0.3812, 0.953, 0.9135], ["N", 0.3526, 0.8818, 0.4929], ["N", 0.4723, 0.9222, 0.7759], ["O", 0.5395, 0.2742, 0.8833], ["O", 0.9373, 0.8198, 0.723], ["O", 0.8212, 0.6495, 0.792], ["Hf", 0.1709, 0.7555, 0.7233], ["O", 0.9624, 0.648, 0.5753], ["Hf", 0.9511, 0.874, 0.658], ["O", 0.7723, 0.5013, 0.7247], ["O", 0.0019, 0.3609, 0.9532], ["O", 0.6319, 0.6179, 0.4862], ["N", 0.6186, 0.2861, 0.5866], ["Hf", 0.4425, 0.0877, 0.737], ["Hf", 0.5409, 0.8655, 0.6308], ["O", 0.74, 0.1519, 0.5101], ["O", 0.789, 0.2589, 0.6846], ["Hf", 0.6291, 0.286, 0.6556], ["N", 0.2901, 0.3843, 0.6911], ["O", 0.155, 0.902, 0.5683], ["N", 0.1898, 0.613, 0.5981], ["Hf", 0.9175, 0.6303, 0.7278], ["N", 0.6851, 0.4687, 0.8512], ["O", 0.395, 0.5907, 0.5511], ["N", 0.4644, 0.8187, 0.9496], ["Hf", 0.4652, 0.7553, 0.7445], ["N", 0.0784, 0.2215, 0.8778], ["O", 0.9399, 0.8108, 0.96], ["Hf", 0.6612, 0.6213, 0.6754], ["N", 0.5993, 0.6823, 0.6114], ["O", 0.315, 0.4974, 0.7719], ["N", 0.3784, 0.8764, 0.5988], ["Hf", 0.2372, 0.4698, 0.5548], ["O", 0.6795, 0.8201, 0.8712], ["Hf", 0.9119, 0.165, 0.8467], ["O", 0.3051, 0.3052, 0.5105], ["O", 0.4576, 0.337, 0.9766], ["Hf", 0.4508, 0.4233, 0.7204], ["O", 0.9696, 0.813, 0.8484], ["Hf", 0.959, 0.2009, 0.646], ["Hf", 0.5419, 0.5033, 0.585], ["Hf", 0.0135, 0.7988, 0.5372], ["O", 0.4344, 0.5657, 0.8859], ["O", 0.463, 0.0792, 0.514], ["O", 0.9028, 0.8823, 0.5921], ["O", 0.1071, 0.6368, 0.9816], ["Hf", 0.8753, 0.3417, 0.7388], ["O", 0.9642, 0.4469, 0.8634], ["O", 0.4423, 0.1123, 0.9453], ["Hf", 0.1046, 0.0578, 0.9141], ["N", 0.2452, 0.0268, 0.8676], ["O", 0.4481, 0.9831, 0.6763], ["N", 0.0349, 0.2814, 0.7066], ["N", 0.5665, 0.4564, 0.6582], ["Hf", 0.1315, 0.1318, 0.7453], ["O", 0.1341, 0.8723, 0.6668], ["Hf", 0.2765, 0.9886, 0.6424], ["O", 0.5197, 0.6668, 0.8104], ["Hf", 0.6594, 0.557, 0.7926], ["O", 0.2283, 0.9526, 0.9541], ["O", 0.7784, 0.9182, 0.7887], ["O", 0.82, 0.2804, 0.7987], ["Hf", 0.236, 0.2051, 0.8371], ["O", 0.3793, 0.8086, 0.864], ["O", 0.1539, 0.9225, 0.7598], ["Hf", 0.5407, 0.7192, 0.8978], ["O", 0.1214, 0.1328, 0.6295], ["Hf", 0.2567, 0.2678, 0.6376], ["O", 0.9395, 0.0141, 0.8903], ["O", 0.379, 0.3776, 0.593], ["Hf", 0.1206, 0.4057, 0.8988], ["N", 0.8684, 0.3538, 0.4971], ["O", 0.1572, 0.2883, 0.7824], ["O", 0.3367, 0.7475, 0.6982], ["Hf", 0.0396, 0.5386, 0.6255], ["O", 0.2522, 0.4612, 0.947], ["N", 0.1679, 0.7184, 0.5088], ["Hf", 0.6257, 0.9713, 0.8169], ["O", 0.7429, 0.9828, 0.9414], ["N", 0.3025, 0.1043, 0.7816], ["Hf", 0.6386, 0.1282, 0.9143], ["Hf", 0.956, 0.8986, 0.7867], ["O", 0.6591, 0.9607, 0.5941], ["O", 0.7271, 0.1046, 0.8498], ["Hf", 0.6449, 0.284, 0.8258], ["Hf", 0.7947, 0.0051, 0.5525], ["O", 0.5763, 0.1383, 0.7844], ["O", 0.5972, 0.7899, 0.6948], ["N", 0.7965, 0.7865, 0.523], ["N", 0.8411, 0.677, 0.6575], ["N", 0.1619, 0.1069, 0.4933], ["Hf", 0.4574, 0.2416, 0.5515], ["O", 0.7299, 0.5104, 0.5697], ["O", 0.5437, 0.5879, 0.7314], ["N", 0.6382, 0.1691, 0.9862], ["O", 0.5261, 0.4189, 0.5181], ["N", 0.3421, 0.1333, 0.5935], ["Hf", 0.7807, 0.6849, 0.5836], ["Hf", 0.2804, 0.0149, 0.5397], ["O", 0.8644, 0.6449, 0.8927], ["O", 0.1403, 0.3805, 0.6056], ["O", 0.1557, 0.5803, 0.857], ["O", 0.9825, 0.4756, 0.7662], ["N", 0.1112, 0.1428, 0.9779], ["Hf", 0.2994, 0.9243, 0.8096], ["Hf", 0.4179, 0.3992, 0.9131], ["O", 0.7868, 0.2675, 0.8979], ["O", 0.0834, 0.4668, 0.5173], ["O", 0.9169, 0.0391, 0.6739], ["N", 0.6145, 0.6425, 0.9622]]}, "structure_after_r2scan": {"lattice_angstrom": [[10.99, 0.0, 0.0], [0.0, 10.99, 0.0], [0.0, 0.0, 29.445]], "sites_fractional": [["Si", 0.0395, 0.0279, 0.4662], ["Si", 0.2377, 0.2285, 0.4664], ["Si", 0.9838, 0.4501, 0.4753], ["Si", 0.2601, 0.7704, 0.4651], ["Si", 0.4602, 0.9828, 0.4673], ["Si", 0.7851, 0.2454, 0.4661], ["Si", 0.5391, 0.5049, 0.4706], ["Si", 0.7362, 0.7241, 0.4726], ["Ge", 0.1191, 0.3643, 0.4211], ["Si", 0.3752, 0.1264, 0.4173], ["Ge", 0.1239, 0.8728, 0.4174], ["Si", 0.3832, 0.6207, 0.4271], ["Ge", 0.6344, 0.36, 0.4221], ["Si", 0.8962, 0.1241, 0.4178], ["Ge", 0.6239, 0.8714, 0.4278], ["Si", 0.8836, 0.6156, 0.4286], ["Si", 0.0025, 0.2505, 0.3697], ["Ge", 0.2495, 0.0026, 0.3707], ["Si", 0.9943, 0.7428, 0.3749], ["Ge", 0.2526, 0.5014, 0.3765], ["Si", 0.5015, 0.2495, 0.3727], ["Ge", 0.7513, 0.9986, 0.3761], ["Si", 0.499, 0.7478, 0.3759], ["Ge", 0.7562, 0.4998, 0.3753], ["Si", 0.1236, 0.1264, 0.3266], ["Si", 0.3764, 0.3736, 0.3266], ["Si", 0.1236, 0.6264, 0.3266], ["Si", 0.3764, 0.8736, 0.3266], ["Si", 0.6236, 0.1264, 0.3266], ["Si", 0.8764, 0.3736, 0.3266], ["Si", 0.6236, 0.6264, 0.3266], ["Si", 0.8764, 0.8736, 0.3266], ["Si", 0.9986, 0.0014, 0.281], ["Si", 0.2514, 0.2486, 0.281], ["Si", 0.9986, 0.5014, 0.281], ["Si", 0.2514, 0.7486, 0.281], ["Si", 0.4986, 0.0014, 0.281], ["Si", 0.7514, 0.2486, 0.281], ["Si", 0.4986, 0.5014, 0.281], ["Si", 0.7514, 0.7486, 0.281], ["Ge", 0.1236, 0.3736, 0.2343], ["Si", 0.3764, 0.1264, 0.2343], ["Ge", 0.1236, 0.8736, 0.2343], ["Si", 0.3764, 0.6264, 0.2343], ["Ge", 0.6236, 0.3736, 0.2343], ["Si", 0.8764, 0.1264, 0.2343], ["Ge", 0.6236, 0.8736, 0.2343], ["Si", 0.8764, 0.6264, 0.2343], ["Si", 0.9986, 0.2486, 0.1866], ["Ge", 0.2514, 0.0014, 0.1866], ["Si", 0.9986, 0.7486, 0.1866], ["Ge", 0.2514, 0.5014, 0.1866], ["Si", 0.4986, 0.2486, 0.1866], ["Ge", 0.7514, 0.0014, 0.1866], ["Si", 0.4986, 0.7486, 0.1866], ["Ge", 0.7514, 0.5014, 0.1866], ["Si", 0.1236, 0.1264, 0.14], ["Si", 0.3764, 0.3736, 0.14], ["Si", 0.1236, 0.6264, 0.14], ["Si", 0.3764, 0.8736, 0.14], ["Si", 0.6236, 0.1264, 0.14], ["Si", 0.8764, 0.3736, 0.14], ["Si", 0.6236, 0.6264, 0.14], ["Si", 0.8764, 0.8736, 0.14], ["Si", 0.9915, 0.0074, 0.0941], ["Si", 0.2507, 0.2528, 0.0951], ["Si", 0.9921, 0.504, 0.0937], ["Si", 0.2514, 0.7514, 0.0931], ["Si", 0.4983, 0.9964, 0.0938], ["Si", 0.7518, 0.2519, 0.0921], ["Si", 0.4928, 0.5036, 0.0917], ["Si", 0.7501, 0.7513, 0.0931], ["Ge", 0.1238, 0.3796, 0.0496], ["Si", 0.3707, 0.1225, 0.0502], ["Ge", 0.1073, 0.8682, 0.0505], ["Si", 0.3808, 0.6375, 0.0424], ["Ge", 0.6458, 0.4028, 0.047], ["Si", 0.8834, 0.1422, 0.0429], ["Ge", 0.6228, 0.8722, 0.0443], ["Si", 0.8632, 0.6222, 0.0448], ["Si", 0.0245, 0.2576, 0.9958], ["Ge", 0.2069, 0.0258, 0.0087], ["Si", 0.0058, 0.7318, 0.9997], ["Ge", 0.2233, 0.5294, 0.0015], ["Si", 0.4835, 0.1888, 0.9887], ["Ge", 0.7298, 0.0321, 0.0017], ["Si", 0.5231, 0.7359, 0.9918], ["Ge", 0.7295, 0.5239, 0.9846], ["Hf", 0.797, 0.3285, 0.5613], ["O", 0.0526, 0.7034, 0.7762], ["Hf", 0.8483, 0.8328, 0.9009], ["O", 0.2736, 0.1216, 0.6926], ["Hf", 0.2882, 0.7348, 0.5652], ["N", 0.085, 0.5899, 0.6937], ["N", 0.9998, 0.082, 0.792], ["O", 0.2929, 0.7432, 0.7803], ["O", 0.5703, 0.3878, 0.7762], ["N", 0.2847, 0.3434, 0.8704], ["O", 0.504, 0.2424, 0.7009], ["O", 0.9564, 0.9695, 0.5086], ["Hf", 0.3216, 0.6113, 0.8296], ["O", 0.5256, 0.0038, 0.8741], ["O", 0.9071, 0.3794, 0.6122], ["Hf", 0.9759, 0.6193, 0.8338], ["Hf", 0.1604, 0.4324, 0.736], ["Hf", 0.8099, 0.4491, 0.8992], ["O", 0.8555, 0.1528, 0.5869], ["Hf", 0.3779, 0.9442, 0.9121], ["N", 0.3525, 0.8831, 0.4907], ["N", 0.4721, 0.921, 0.7742], ["O", 0.5368, 0.2687, 0.8827], ["O", 0.9368, 0.8202, 0.7219], ["O", 0.8218, 0.6467, 0.7911], ["Hf", 0.1715, 0.7557, 0.7209], ["O", 0.9575, 0.6461, 0.5732], ["Hf", 0.9508, 0.8771, 0.6572], ["O", 0.774, 0.5011, 0.7233], ["O", 0.0008, 0.3551, 0.9538], ["O", 0.6314, 0.6179, 0.4854], ["N", 0.6159, 0.2864, 0.5857], ["Hf", 0.442, 0.0868, 0.7363], ["Hf", 0.5407, 0.8638, 0.6295], ["O", 0.7412, 0.155, 0.5091], ["O", 0.7897, 0.2619, 0.6841], ["Hf", 0.6294, 0.2834, 0.6547], ["N", 0.2917, 0.3831, 0.6918], ["O", 0.1561, 0.903, 0.5663], ["N", 0.1851, 0.6137, 0.5975], ["Hf", 0.9181, 0.6308, 0.7268], ["N", 0.683, 0.4693, 0.8514], ["O", 0.3913, 0.5877, 0.5511], ["N", 0.4629, 0.8083, 0.9462], ["Hf", 0.4657, 0.7549, 0.7424], ["N", 0.0726, 0.2133, 0.8792], ["O", 0.9457, 0.81, 0.9583], ["Hf", 0.6625, 0.62, 0.6745], ["N", 0.5977, 0.6791, 0.6106], ["O", 0.3148, 0.502, 0.772], ["N", 0.378, 0.8748, 0.598], ["Hf", 0.2339, 0.4675, 0.5548], ["O", 0.6805, 0.815, 0.8706], ["Hf", 0.909, 0.1604, 0.8463], ["O", 0.3024, 0.3042, 0.5096], ["O", 0.4515, 0.3285, 0.975], ["Hf", 0.4544, 0.4227, 0.72], ["O", 0.97, 0.8078, 0.8475], ["Hf", 0.9578, 0.2035, 0.6449], ["Hf", 0.5399, 0.5005, 0.5846], ["Hf", 0.0124, 0.797, 0.5363], ["O", 0.4323, 0.5589, 0.8832], ["O", 0.4624, 0.0799, 0.5128], ["O", 0.9059, 0.8842, 0.5909], ["O", 0.1076, 0.635, 0.9812], ["Hf", 0.8761, 0.3417, 0.7389], ["O", 0.9653, 0.4432, 0.8634], ["O", 0.444, 0.1001, 0.945], ["Hf", 0.0999, 0.0484, 0.9142], ["N", 0.239, 0.0173, 0.8666], ["O", 0.4512, 0.9834, 0.6747], ["N", 0.0351, 0.2828, 0.7059], ["N", 0.5679, 0.4542, 0.6576], ["Hf", 0.1302, 0.1331, 0.7438], ["O", 0.1333, 0.8734, 0.6648], ["Hf", 0.2788, 0.9899, 0.6411], ["O", 0.5241, 0.6697, 0.8102], ["Hf", 0.6596, 0.556, 0.7923], ["O", 0.2296, 0.9483, 0.9541], ["O", 0.7821, 0.9201, 0.789], ["O", 0.8189, 0.2767, 0.7981], ["Hf", 0.2261, 0.1967, 0.8371], ["O", 0.3716, 0.7974, 0.8617], ["O", 0.153, 0.9225, 0.7575], ["Hf", 0.5433, 0.709, 0.8954], ["O", 0.1201, 0.1348, 0.6295], ["Hf", 0.256, 0.269, 0.6376], ["O", 0.9355, 0.0077, 0.8884], ["O", 0.3763, 0.3751, 0.5925], ["Hf", 0.1186, 0.399, 0.8998], ["N", 0.8676, 0.356, 0.4953], ["O", 0.1579, 0.2881, 0.782], ["O", 0.3377, 0.7486, 0.6956], ["Hf", 0.0348, 0.5412, 0.6252], ["O", 0.2513, 0.4612, 0.9463], ["N", 0.1674, 0.7206, 0.5082], ["Hf", 0.6248, 0.969, 0.8157], ["O", 0.7419, 0.9801, 0.9413], ["N", 0.3017, 0.102, 0.7809], ["Hf", 0.6341, 0.1211, 0.9136], ["Hf", 0.9589, 0.8958, 0.786], ["O", 0.6616, 0.9533, 0.5921], ["O", 0.7227, 0.102, 0.8496], ["Hf", 0.6442, 0.2818, 0.826], ["Hf", 0.7975, 0.0056, 0.5514], ["O", 0.5757, 0.1361, 0.7839], ["O", 0.5988, 0.7886, 0.6934], ["N", 0.7969, 0.7851, 0.5213], ["N", 0.8443, 0.6731, 0.6559], ["N", 0.1602, 0.1062, 0.4913], ["Hf", 0.4552, 0.2402, 0.5506], ["O", 0.7272, 0.5091, 0.5677], ["O", 0.545, 0.5877, 0.7308], ["N", 0.6367, 0.1675, 0.9856], ["O", 0.5247, 0.4188, 0.5169], ["N", 0.3395, 0.132, 0.5923], ["Hf", 0.7772, 0.6837, 0.5812], ["Hf", 0.2775, 0.0147, 0.5377], ["O", 0.8653, 0.6406, 0.8921], ["O", 0.1384, 0.3822, 0.6061], ["O", 0.1568, 0.5777, 0.8554], ["O", 0.9829, 0.4761, 0.7665], ["N", 0.1104, 0.138, 0.977], ["Hf", 0.2969, 0.9239, 0.8075], ["Hf", 0.4156, 0.3935, 0.9121], ["O", 0.7833, 0.2675, 0.8957], ["O", 0.0824, 0.4672, 0.5165], ["O", 0.9166, 0.0417, 0.6734], ["N", 0.6153, 0.6373, 0.9611]]}, "definitions": "The barrier for holes is the channel's valence edge less the insulator's, and that for electrons is the insulator's conduction edge less the channel's. By our own rule, the glass's valence edge passes over one filled level for every 20 anions, which in oxides usually puts it 0.2 to 0.7 eV under the highest, and with nitrogen can put it further. Its conduction edge passes over up to as many empty levels that are spread over fewer than ten atoms.", "run_times": ["r²SCAN and HSE06 on the channel's crystal in our DFT code (8 atoms): 120 s on 16 vCPUs (Intel Xeon).", "melt, quench and vibrations of the glass with PET-MAD, 6 runs (104 atoms): 945 to 2,884 s each on 4 vCPUs (AMD EPYC, Intel Xeon).", "r²SCAN relaxation of the glass in our DFT code, 6 runs (104 atoms): 218 to 362 s each on 16 vCPUs (AMD EPYC, Intel Xeon).", "levels of the glass in our DFT code, once with HSE06 and twice with dielectric-dependent PBE0, 6 runs (104 atoms): 527 to 971 s each on 16 vCPUs (AMD EPYC, Intel Xeon).", "melt and quench of the insulator on the channel with PET-MAD, 10 runs (217 atoms): 574 to 1,238 s each on 16 vCPUs (AMD EPYC, Intel Xeon).", "r²SCAN relaxation of the stack in our DFT code, 10 runs (217 atoms): 210 to 657 s each on 16 vCPUs (AMD EPYC, Intel Xeon)."]}